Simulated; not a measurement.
{"step": "Ir(CH2CHCH2)3* → Ir(CH2CHCH2)2(CH2CCH2)* + H*", "covered_by": "CH2CHCH2*, 4 in the cell, or 2.2 a nm²", "face": "Ir(211)", "about": "Part of a network of reactions for the thermal atomic layer deposition of Ir on itself. The slab was cut from the crystal at rev-vdW-DF2's lattice (a = 3.859 Å), and is 8.5 Å thick, with its lowest 50% of atoms held. It has (111) terraces three atoms wide, between (100) steps. In rev-vdW-DF2's tests of this slab with Cl, CO and an adatom, a finer k-mesh than the energies' moved an energy of adsorption by up to 0.008 eV (0.4%), a wider cell (where the site was the same) by 0.009 eV (0.5%), and more held layers by 0.02 eV (1.2%), where the percentages are of those energies' mean size.", "method": "Plane-wave PAW DFT in our DFT code. rev-vdW-DF2 made the structures and vibrations, from starts that learned potentials proposed, and r²SCAN+rVV10, optB88-vdW and RPBE are single points on those structures. optB88-vdW is close kin to rev-vdW-DF2, so their agreement shows little. RPBE has no dispersion, so it binds large fragments too weakly, to the slab and to each other. A star marks what is adsorbed. Energies are electronic, with no zero-point energy unless they say so. PET-MAD ran with D3 dispersion. The slab is Ir120, with its lowest 60 atoms held, in a cell of 1.82 nm² by 25 Å, with a dipole correction. Its k-mesh is 2×2 shifted for structures and 2×2 shifted for energies, which are extrapolated from a Gaussian smearing of 0.2 eV. Each energy had a search for lower electronic states. rev-vdW-DF2's also tested for a magnet, and the other methods have spin only where it found one. In a bond or a structure the slab's atoms are marked (s) and the layer's (l), and z is from the slab's highest atom under the layer alone. Atoms count as bonded within 1.22 times the sum of their covalent radii plus 0.1 Å, and hollows of different stacking aren't told apart. Wavenumbers are with the slab held still, so by the reduced mass the stretch of a bond to one of its atoms is too low, by up to about half where that atom is much the lighter. The layer is held still too, so the stretch of a heavy atom's bond to one of its light atoms can be several times too low. The layer's copies are spectators, and whatever the equation names is added to them. Every structure has that same count, which stay whole on the slab but are arranged anew, and its energy is taken against the layer alone, as its own search arranged it, which needn't be the lowest way. What is added can squeeze the spectators into the rest of a small cell, which can cost more than on a wide face at this coverage. Only a metal atom that is added, bare or in a complex, may bond to spectators, and not if one of its ligands is their like. Any other bond to one counts as another species, and so as another step. Whether such a layer would form, or last at a process's temperature, isn't tested here. Each reactant and product is at its lowest found, in a cell of its own with the whole layer. But Ir(CH2CHCH2)3* was sought by landing the free molecule, so a lower form may lie behind a barrier. A path may pass through such a form, and the values still count from the given one.", "the_layer_alone_in_rev-vdW-DF2": {"copies_by_their_bonds": {"C to 1 Ir (×3)": 4}}, "search": "The learned potential PET-MAD began 18 scans and 40 guesses with the bonds half made, tried tops in 64 further arrangements of the spectators, and refined the lowest. DFT tried 2 of its lowest paths, and a lower one may exist. Moves between sites, of the spectators too, are taken to be faster than the step.", "known_errors": ["Against 15 barriers of small molecules on Ru, Rh, Ir and NiAl, derived from measurements (three are those of functionals that match molecular beams, one of them RPBE), the mean absolute error was 0.41 eV (46% of the mean size) in rev-vdW-DF2, 0.50 (55%) in r²SCAN+rVV10, 0.35 (39%) in optB88-vdW and 0.16 (18%) in RPBE. On average rev-vdW-DF2 put the 7 from the gas 0.56 eV (77%) too low, the 5 splittings on the surface 0.29 eV (31%) too low and the 3 recombinations 0.28 eV (22%) too high. In rev-vdW-DF2, 29 differences between them of over 0.2 eV (0.87 on average) were 58% off, and 86% had the right sign. So rev-vdW-DF2 missed our pass mark (0.2 eV and 25%, with differences under 50% off and 85% right in sign). RPBE met it. Trends between faces are barely tested. No measured case had a halogen, a precursor or a large ligand, or was on Mo or a silicide.", "In all 26 whole reactions that were checked against tabulated enthalpies (of metal halides, carbonyls and RuO₄), all four methods put the way from the gaseous precursor to the film too far uphill, by a mean 1.6 to 1.9 eV a molecule (47% to 57% of the mean size). Their spread doesn't show this error, and how it's shared among the steps is unknown.", "That check is of clean faces. Among spectators only two values were checked, water's binding among O on Ru and CO's barrier to burning among O on Rh (with 0.44 of a layer, against the measured 0.5), and the mean absolute error was 0.18 eV (20% of the mean size) in rev-vdW-DF2, 0.33 (37%) in r²SCAN+rVV10, 0.18 (21%) in optB88-vdW and 0.27 (30%) in RPBE. These are too few for a pass.", "A lower arrangement may exist. A fragment that is no step's reactant has seldom had such a start.", "Of 161 random states and tops on covered faces, a search twice as long from another seed found one lower by over 0.1 eV for 29 (18%), by 1.12 eV at most, and only a higher one for 25. It found one for 1 of the 2 that had none.", "In 14 random cases with no spin in the narrower cells, VASP's r²SCAN+rVV10 gave the saddles' heights over their two ends within 0.008 eV of this program's on average (1.0% of their mean size), and 0.04 eV at worst."], "outcome": "The top is a saddle that was converged on DFT's forces, with a negative curvature along its mode. DFT relaxations from its two sides gave the structures before and after it. Those could stop at 0.05 eV/Å, so either may be a shelf and no true minimum.", "top_above_the_reactants_eV": {"covered": {"rev-vdW-DF2": 0.78, "r²SCAN+rVV10": 0.92, "optB88-vdW": 0.73, "RPBE": 0.94, "range": "0.21 eV, 25% of their mean size (0.19 eV without RPBE)"}, "clean": {"rev-vdW-DF2": 1.22, "r²SCAN+rVV10": 1.19, "optB88-vdW": 1.36, "RPBE": 1.47}}, "top_above_the_free_molecule_eV": {"covered": {"rev-vdW-DF2": -1.91, "r²SCAN+rVV10": -2.41, "optB88-vdW": -1.76, "RPBE": 2.04, "range": "4.45 eV, 219% of their mean size (0.65 eV without RPBE)", "signs": "differ, but only by RPBE's"}, "clean": {"rev-vdW-DF2": -4.3, "r²SCAN+rVV10": -5.13, "optB88-vdW": -3.97, "RPBE": -1.39}}, "rise_of_the_top_from_the_clean_face_eV": {"rev-vdW-DF2": 2.38, "r²SCAN+rVV10": 2.72, "optB88-vdW": 2.21, "RPBE": 3.43, "range": "1.22 eV, 45% of their mean size (0.51 eV without RPBE)", "signs": "agree"}, "entrance": {"about": "A rough estimate of what it costs to get through the layer. PET-MAD pressed the molecule through the layer onto the slab and lifted it off in several ways, and DFT relaxed only the highest point of the lowest one or two, with the height of its centre held and springs that keep its bonds from stretching far, which can raise it. A point whose layer then moved by over 0.8 Å is passed over, so the easiest way in may be lower. It lay 2.0 Å from the slab. That is no saddle, it includes any rearranging of the layer, and the factor has no entropy. In rev-vdW-DF2 it takes 1.5 eV/Å to hold it there, so it's on a steep slope, and the top lies elsewhere. The layer moved by up to 0.5 Å in that relaxation, so a point further in may lie higher.", "above_the_free_molecule_eV": {"rev-vdW-DF2": 0.86, "r²SCAN+rVV10": 0.46, "optB88-vdW": 0.91, "RPBE": 3.89, "range": "3.43 eV, 224% of their mean size (0.45 eV without RPBE)", "signs": "agree"}, "°C": [200, 300, 400], "log10_Boltzmann_factor": {"rev-vdW-DF2": [-9.1, -7.5, -6.4], "r²SCAN+rVV10": [-4.9, -4.0, -3.4], "optB88-vdW": [-9.7, -8.0, -6.8], "RPBE": [-41.4, -34.2, -29.1], "range": [36.5, 30.2, 25.7], "range_without_RPBE": [4.8, 4.0, 3.4]}}, "rates": {"about": "By transition-state theory, at kT/h over the highest in free energy of the top and the two sides, with no tunnelling, diffusion or count of equivalent paths. Where two fragments meet, a constant is per site, and is to be multiplied by both coverages. The adsorbate's atoms vibrate harmonically on a rigid slab, with imaginary modes and those under 50 cm⁻¹ raised to that, which understates the entropy of what is loosely bound. They leave out the layer's own vibrations and the entropy of its arrangements. The products apart have no energy here, so no rise to them is counted.", "°C": [200, 300, 400], "forward": {"rev-vdW-DF2_zero_point_change_to_the_top_eV": -0.13, "rev-vdW-DF2_prefactor_over_the_top_at_300_°C_per_s": "3.5e+12", "log10_rate_constant_per_s": {"rev-vdW-DF2": [5.6, 6.9, 7.8], "r²SCAN+rVV10": [4.0, 5.6, 6.7], "optB88-vdW": [6.1, 7.3, 8.1], "RPBE": [3.8, 5.4, 6.5], "range": [2.3, 1.9, 1.6], "range_without_RPBE": [2.1, 1.7, 1.4]}}, "from_the_gas": {"about": "Of an ideal gas that is trapped at every collision, and then either leaves or takes this step, on 15 sites a nm². It assumes a free way to where the path begins, which may be a ready hole in the layer, so the real chance may be orders of magnitude lower, as by the entrance's factor.", "collisions_per_site_and_s_at_10_Pa": [4500.0, 4100.0, 3800.0], "log10_chance_per_collision_if_the_way_in_is_free": {"rev-vdW-DF2": [0.0, 0.0, 0.0], "r²SCAN+rVV10": [0.0, 0.0, 0.0], "optB88-vdW": [0.0, 0.0, 0.0], "RPBE": [-27.6, -24.0, -21.5], "range": [27.6, 24.0, 21.5], "range_without_RPBE": [0.0, 0.0, 0.0]}}}, "in_rev-vdW-DF2": {"apart": {"Ir(CH2CHCH2)3*": "Ir to 5 Ir; C to 1 Ir (×4); C to 2 Ir; H to 1 Ir"}, "along_the_path": {"before": {"eV_against_the_top_on_the_structures_mesh": -0.5, "parting_C21–H22_Å": 1.12, "bonded": "Ir to 5 Ir; C to 1 Ir (×5)"}, "top": {"eV_against_the_top_on_the_structures_mesh": 0.0, "parting_C21–H22_Å": 1.71, "bonded": "Ir to 5 Ir; C to 1 Ir (×5); H to 1 Ir"}, "after": {"eV_against_the_top_on_the_structures_mesh": -0.13, "parting_C21–H22_Å": 2.31, "bonded": "Ir to 5 Ir; C to 1 Ir (×5); H to 1 Ir"}}, "at_the_top": {"bonds_to_the_slab_Å": {"Ir1–Ir(s)": [2.68, 2.71, 2.74, 2.76, 2.82], "C2–Ir(s)": [2.13], "C10–Ir(s)": [2.12], "C15–Ir(s)": [2.12], "C18–Ir(s)": [2.16], "C21–Ir(s)": [1.98], "H22–Ir(s)": [1.67]}, "own_bonds_Å": {"Ir1–C5": 2.25, "C2–C5": 1.49, "Ir1–C7": 2.17, "C5–C7": 1.41, "Ir1–C13": 2.24, "C10–C13": 1.5, "C13–C15": 1.49, "C18–C21": 1.5, "Ir1–C23": 2.24, "C21–C23": 1.48}, "bader_charge_e": -0.54, "bader_charges_e": {"Ir1": 0.32, "C2": -0.1, "C5": -0.06, "C7": -0.09, "C10": -0.12, "C13": -0.07, "C15": -0.12, "C18": -0.12, "C21": -0.13, "C23": -0.11}, "work_function_eV": {"the_layer_alone": 4.33, "with_it": 4.18}, "wavenumbers_cm-1": "546i 92 113 128 145 147 176 191 211 249 269 277 300 341 389 414 423 455 458 467 488 530 545 570 585 622 671 682 688 703 723 790 871 886 906 914 932 940 979 982 985 1012 1024 1043 1060 1064 1070 1111 1130 1147 1166 1228 1265 1348 1352 1359 1393 1396 1420 1460 1736 2866 2885 2904 2911 2925 2939 2940 2947 2980 2992 3006 3013 3063 3087", "to_the_nearest_spectators_Å": ["H17–H(l) 1.93", "H11–H(l) 2.07", "H3–H(l) 2.23"], "structure_Å": "Ir1 0.00 0.00 0.88; C2 0.81 3.19 1.34; H3 1.68 3.51 1.93; H4 0.05 3.99 1.37; C5 0.25 1.96 1.96; H6 -0.72 2.10 2.43; C7 1.07 0.94 2.51; H8 2.15 0.99 2.32; H9 0.79 0.47 3.45; C10 -2.68 0.61 2.12; H11 -2.57 1.57 2.65; H12 -3.69 0.21 2.32; C13 -1.59 -0.37 2.42; H14 -1.06 -0.22 3.38; C15 -2.00 -1.77 2.13; H16 -1.32 -2.53 2.54; H17 -3.04 -1.99 2.45; C18 3.61 -2.86 1.73; H19 3.22 -3.86 2.02; H20 4.14 -2.42 2.59; C21 2.49 -2.03 1.18; H22 3.41 -0.60 1.32; C23 1.20 -1.66 1.80; H24 1.26 -1.56 2.89; H25 0.53 -2.50 1.53; Ir(s) -0.35 1.42 -1.44; Ir(s) 0.19 -1.27 -1.47; Ir(s) 2.06 0.54 -0.79; Ir(s) -2.52 0.94 0.03; Ir(s) -1.95 -1.75 0.01; Ir(s) 1.52 3.19 -0.67; Ir(s) 4.93 -3.08 0.04; Ir(s) 2.58 -2.19 -0.78; Ir(s) 4.42 -0.38 0.01; H(l) -4.77 -2.57 1.83; H(l) -3.58 3.37 2.59; H(l) 3.73 4.12 2.55"}}, "notes": ["In RPBE the reactant lies above the free molecule at this structure, so barriers and rates from that state mean little there."], "run_times": ["a search for a fragment's layers with the learned potential PET-MAD (216 atoms): 9,432 s on 16 vCPUs (Intel Xeon).", "anneals by molecular dynamics, and relaxations with a learned potential, and not DFT (152 atoms): 56 s on one shared H100.", "relaxations with a learned potential, and not DFT (152 atoms): 1 s on one shared H100.", "rev-vdW-DF2 relaxation of a slab in our DFT code, 4 runs (152 atoms): 347 to 2,165 s each on 16 vCPUs (AMD EPYC, Intel Xeon).", "rev-vdW-DF2 single point on a slab in our DFT code, with a search for lower electronic states, 4 runs (152 to 177 atoms): 69 to 543 s each on 16 vCPUs (AMD EPYC).", "a search for a fragment's poses with the learned potential PET-MAD (145 atoms): 1,991 s on 16 vCPUs (Intel Xeon).", "a search for a step's saddles with the learned potential PET-MAD, 2 runs (145 to 177 atoms): 1,901 to 2,597 s each on 16 vCPUs (AMD EPYC, Intel Xeon).", "a search for a fragment's poses among spectators with the learned potential PET-MAD (177 atoms): 1,872 s on 16 vCPUs (AMD EPYC).", "rev-vdW-DF2 search for a saddle and its ends in our DFT code, with the learned potential PET-MAD choosing the steps (177 atoms): 1,674 s on 16 vCPUs (AMD EPYC).", "r²SCAN+rVV10 single point on a slab in our DFT code, with a search for lower electronic states, 2 runs (152 to 177 atoms): 366 to 386 s each on 16 vCPUs (Intel Xeon).", "optB88-vdW single point on a slab in our DFT code, with a search for lower electronic states, 2 runs (152 to 177 atoms): 119 to 209 s each on 16 vCPUs (AMD EPYC, Intel Xeon).", "RPBE single point on a slab in our DFT code, with a search for lower electronic states, 2 runs (152 to 177 atoms): 87 to 106 s each on 16 vCPUs (AMD EPYC, Intel Xeon).", "rev-vdW-DF2 force constants of an adsorbate by finite differences in our DFT code, 5 runs (177 atoms): 1,206 to 1,955 s each on 16 vCPUs (AMD EPYC, Intel Xeon)."]}